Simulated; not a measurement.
{"formula": "SrAgF6", "space_group": "R-3m", "property": "orbital make-up of the electronic states", "method": {"name": "r²SCAN, with Löwdin's projections of the states", "program": "our DFT code", "known_error": "In our tests on 61 crystals, our DFT code and VASP agreed within 0.05 eV on a centre and 1 point on a share nine times in ten, but another choice of orbitals often changes a share by 10 to 60% of itself, and typically moves a centre by 0.1 eV, or by 0.3 for an early metal's d and 0.7 for a metal's p."}, "notes": ["Our DFT code projects the states on free atoms' orbitals, made orthogonal by Löwdin's method, and our own script averages over energy, so counts and shares are approximate.", "A shell's centre is the mean energy of the middle 80% of its filled states, over all its element's atoms, and its marks are the means around their 10% and 90% points. Its count includes its share of the bonds, so a formally empty shell has one too.", "What a shell has below the lowest energy that is counted, as in the 2s bands of N, O and F, is left out, so its count can be short.", "Energies are from the Fermi level, and states are counted down to −12 eV. A shell may have gaps between its marks, so its centre is a mean and needn't be a level. Weight in a distant band can pull a mark far out, and the centre too.", "Densities of states are of both spins, and are converged to about 5%, except beside narrow peaks and in dips. Those at the Fermi level are averaged over about 0.1 eV, so beside a steep edge they take in its tail.", "The rest of the states lies in shells that aren't named, such as most elements' outer s, or in no orbital, as between the atoms. Most metals' empty p shells aren't projected on, so their neighbours' counts and shares take in part of that weight.", "The empty d shell of Sr is projected on for the shares, and not for the counts.", "The d shell of Sr is wide enough to take in part of the neighbours' states, so its weight at the Fermi level can be too high.", "The remaining notes are on the crystal's structure and ground state.", "Without a U, r²SCAN can turn an insulating oxide or halide with moments into a metal.", "r²SCAN can give a metal moments that are too large, or that the real one lacks, and can choose the wrong order."], "caution": "The crystal's structure or ground state is in some doubt; see the notes after the results.", "structure": {"cell": {"a": 7.296, "c": 6.966}, "sites": [["Ag", "3a", 0, 0, 0], ["Sr", "3b", 0, 0, 0.5], ["F", "18h", 0.1197, 0.8803, 0.1831]], "relaxed_in": "r²SCAN", "starting_structure": "a calculated one from the Alexandria database"}, "values": {"filled_shells": {"Ag 4d": {"electrons_per_atom": 8.6, "centre_eV": -5.19, "lower_mark_eV": -6.8, "upper_mark_eV": -1.7}, "F 2p": {"electrons_per_atom": 5.6, "centre_eV": -2.94, "lower_mark_eV": -5.4, "upper_mark_eV": -1.7}}, "states_at_the_fermi_level_per_eV_per_atom": 0.25, "mean_states_per_eV_per_atom_in_ranges_from_the_fermi_level": {"−1.5 to 0 eV": 0.17, "−0.3 to 0 eV": 0.27, "0 to 0.3 eV": 0.31, "0 to 1.5 eV": 0.25}, "shares_at_the_fermi_level_percent": {"F 2p": 63, "Ag 4d": 35, "Sr 4d": 1, "the rest": 2}, "states_at_the_fermi_level_per_eV_per_atom_of_its_element": {"Ag 4d": 0.69, "Sr 4d": 0.011, "F 2p": 0.21}}, "ground_state": {"method": "r²SCAN", "program": "our DFT code", "energy_above_hull_meV_per_atom": 14, "magnetic_order": "ferromagnetic", "kind_of_order_is_decided_in_this_method": false}, "notes_on_the_results": {"notes": ["Within 1.5 eV of the Fermi level the density of states, per eV and atom and averaged over about 0.1 eV, is highest (1.11) at the lower end of that range. Unaveraged, it is under 0.002, as in a gap or a very light band, from about −1.32 to −0.52 eV.", "The remaining notes are on the crystal's structure and ground state.", "The crystal lies 14 meV per atom above another structure of this formula, one from Alexandria in space group P-1.", "The magnetic order is undecided, since the lowest states are too close to rank with confidence.", "The Ag ions lie on a symmetry axis and, by a rough count from the net moment, may have their d level partly filled, and no run started from a Jahn–Teller distortion that alternates from ion to ion. So r²SCAN could have missed a gap that needs such a distortion, or an order of the orbitals or charges."]}, "run_times": {"this_property": ["Our DFT code, r²SCAN single point with density of states, 2 runs (8 atoms, 8×8×8 k-mesh, 14×14×14 k-mesh for the density of states, spin-polarised): 21 to 24 s each on 16 vCPUs (AMD EPYC).", "Of these, the runs added for the analysis of the shells (methods run: r²SCAN) used 5.6 vCPU-minutes.", "Of these, the runs added for the analysis of the Fermi level (methods run: r²SCAN) used 6.4 vCPU-minutes.", "A calculation may also rest on runs that weren't added for it."]}}